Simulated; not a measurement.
{"formula": "Ba2NAt", "space_group": "R-3m", "property": "electric field gradients and quadrupole couplings", "method": {"name": "r²SCAN+rVV10", "program": "dft", "known_error": "In our tests on 74 crystals, 83 quadrupole couplings of various elements lay typically 10% from the measured ones, and within 25% four times in five, though small ones can be far off."}, "notes": ["The gradients are for atoms at rest. Vzz is the tensor's principal value of largest size. A coupling is the size of eQVzz/h, for the isotope's tabulated quadrupole moment Q (Stone, IAEA, INDC(NDS)-0833, 2021).", "Spin–orbit coupling is left out, which can move the gradients at and beside At. In our tests it moved some heavy elements' by next to nothing, and Bi's in Bi₂Se₃ by over half.", "We haven't compared a gradient at At with measurement, so the known error doesn't cover it.", "The remaining notes are on the crystal's structure and ground state.", "Nearly all the compounds of At from which the hull is built are copies of like elements' compounds, so a missing competing phase is likelier than usual.", "Spin–orbit coupling, left out unless a result names it, is strong in At. In our r²SCAN tests it raised four astatides' formation energies by 0.2 eV per At atom, lowered KAtF₄'s by as much, and narrowed the astatides' gaps by up to 0.9 eV.", "The gap in r²SCAN+rVV10 is typically 20 to 30% too narrow, by our tests."], "structure": {"cell": {"a": 4.206, "c": 25.312}, "sites": [["Ba", "6c", 0, 0, 0.2767], ["N", "3a", 0, 0, 0], ["At", "3b", 0, 0, 0.5]], "relaxed_in": "r²SCAN+rVV10", "starting_structure": "a guess, made by putting other elements into another crystal's structure, with its cell estimated from like compounds, by learned potentials and a fit to DFT's volumes"}, "values": {"sites": {"Ba": {"Vzz_1e21_V_per_m2": 1.73, "asymmetry": 0.0, "isotope": "137Ba", "quadrupole_coupling_size_MHz": 9.89, "highest_NQR_line_MHz": 4.94}, "N": {"Vzz_1e21_V_per_m2": 0.82, "asymmetry": 0.0, "Vzz_axis": "along c", "isotope": "14N", "quadrupole_coupling_size_MHz": 0.405, "highest_NQR_line_MHz": 0.303}, "At": {"Vzz_1e21_V_per_m2": 34.3, "asymmetry": 0.0}}}, "ground_state": {"method": "r²SCAN+rVV10", "program": "dft", "energy_above_hull_meV_per_atom": 0, "magnetic_order": "none"}, "notes_on_the_results": {"notes": ["By Löwdin's projections, N's p orbital along the axis of Vzz holds 1.38 electrons, and the two across it 1.39 each on average. These counts move charge from anions to cations, so they compare only between sites with like neighbours, and to about 0.03 electron. In our tests an imbalance of under 0.2 electron followed the gradient poorly."]}, "run_times": {"this_property": ["r²SCAN+rVV10 single point with electric field gradients (4 atoms, 392 k-points): 29 s on 4 vCPUs (Intel Xeon).", "r²SCAN+rVV10 single point (4 atoms, 392 k-points): 26 s on 4 vCPUs (Intel Xeon).", "Together these used 3.7 vCPU-minutes."]}}